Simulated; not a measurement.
{"formula": "Li3Pd4Sb", "space_group": "I4/mmm", "property": "Mössbauer parameters", "of": {"nucleus": "121Sb"}, "method": {"name": "r²SCAN", "program": "dft", "known_error": "In our tests its isomer shifts missed 16 measured ones by 0.5 mm/s on average, and its quadrupole couplings missed 83 measured ones of various elements, three of them Sb's, by 10% in the median."}, "notes": ["The parameters are for atoms at rest. Velocities are for the γ ray of 37.13 keV. The coupling is eQVzz, for the ground level's tabulated quadrupole moment Q of −543 mb (Stone, IAEA, INDC(NDS)-0833, 2021).", "The isomer shift is against InSb, from the density at the nucleus by a straight line that is fitted to the measured shifts of 16 sites. In our tests that line put InSb itself at +0.47 mm/s, and not at zero. How well it ranks similar crystals hasn't been tested.", "Spin–orbit coupling is left out, which can move the gradients at and beside Sb. In our tests it moved some heavy elements' by next to nothing, and Bi's in Bi₂Se₃ by over half."], "structure": {"cell": {"a": 4.43, "c": 11.736}, "sites": [["Li", "2a", 0, 0, 0], ["Li", "4e", 0, 0, 0.2457], ["Pd", "8g", 0, 0.5, 0.129], ["Sb", "2b", 0, 0, 0.5]], "relaxed_in": "r²SCAN", "starting_structure": "a calculated one from the Alexandria database"}, "values": {"sites": {"Sb": {"isomer_shift_mm_per_s": 2.37, "quadrupole_coupling_mm_per_s": -2.35, "Vzz_1e21_V_per_m2": 5.37, "asymmetry": 0, "Vzz_axis": "along c (towards a neighbouring Li)"}}}, "ground_state": {"method": "r²SCAN", "program": "dft", "energy_above_hull_meV_per_atom": 7, "magnetic_order": "none"}, "notes_on_the_results": {"notes": ["By Löwdin's projections, Sb's valence shell holds 1.54 s and 3.53 p electrons, of which the p orbital along the axis of Vzz holds 1.12 electrons, and the two across it 1.20 each on average. These counts move charge from anions to cations, so they compare only between sites with like neighbours, and to about 0.03 electron. In our tests an imbalance of under 0.2 electron followed the gradient poorly. In a few test crystals an s electron was worth about −19 mm/s of shift, and a p electron +1."]}, "run_times": {"this_property": ["r²SCAN single point with electric field gradients (8 atoms, 4,000 k-points): 24 s on 16 vCPUs (Intel Xeon).", "r²SCAN single point with electric field gradients (8 atoms, 1,600 k-points): 16 s on 4 vCPUs (Intel Xeon).", "r²SCAN single point (8 atoms, 864 k-points): 30 s on 4 vCPUs (Intel Xeon).", "Together these used 9.5 vCPU-minutes."]}}